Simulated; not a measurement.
{"formula": "Be2PN3", "space_group": "Cmc2_1", "property": "large polarons", "method": {"name": "r²SCAN, by Fröhlich's model and Feynman's solution of it, from the band masses, the Born charges and the vibrations at Γ", "program": "dft", "known_error": "In our tests on six simple semiconductors and halides, the electrons' coupling lay within 20% of the value that follows from measurements in five (listed by Devreese, arXiv:cond-mat/0004497) and was half of it in CuCl (whose measured phonon we took from memory), and holes, edges of d or f bands and compounds of Pb, Bi or Po weren't tested."}, "notes": ["Masses are in electron masses, at the polar phonons' energy from each band edge, and α is the Fröhlich coupling. The model leaves out short-range forces, which can trap a carrier whatever its α.", "Here k is in the reciprocal vectors of the cell that is given.", "The remaining notes are on the crystal's structure and ground state.", "The gap in r²SCAN is typically 20 to 30% too narrow, by our tests."], "structure": {"cell": {"a": 8.428, "b": 4.873, "c": 4.564}, "sites": [["Be", "8b", 0.1714, 0.1613, 0], ["P", "4a", 0, 0.3236, 0.484], ["N", "4a", 0, 0.3509, 0.8554], ["N", "8b", 0.16, 0.1733, 0.3794]], "relaxed_in": "r²SCAN", "starting_structure": "a calculated one, made by putting other elements into a structure from the Materials Project or the Crystallography Open Database and relaxing it with the learned potential PET-OMat"}, "values": {"electron_frohlich_coupling": 0.9, "electron_polaron_binding_meV": 119, "electron_polaron_mass_m_e": 0.69, "hole_frohlich_coupling": 1.21, "hole_polaron_binding_meV": 160, "hole_polaron_mass_m_e": 1.4, "mean_longitudinal_polar_phonon_meV": 130}, "ground_state": {"method": "r²SCAN", "program": "dft", "energy_above_hull_meV_per_atom": 0, "magnetic_order": "none"}, "notes_on_the_results": {"notes": ["ε∞ is 4.35 and ε₀ is 8.67, and 1/ε∞ − 1/ε₀, as a mean over directions, is 0.115. The longitudinal polar modes that screen most lie between 106 and 147 meV.", "Electrons, at Γ: the conductivity mass is 0.59, and α uses ⟨√m⟩² = 0.59. Summed over the polar modes, α is 0.90, and with a mean phonon of 130 meV the length √(ħ/2mω) is 7.1 Å. The polaron is bound by 119 meV, and its mass is 0.69.", "Holes, at a point near k = (0, 0.67, 0): the conductivity mass is 1.2, and α uses ⟨√m⟩² = 1.1. Summed over the polar modes, α is 1.21, and with a mean phonon of 130 meV the length √(ħ/2mω) is 5.3 Å. That is only a few atomic spacings, so the model's values are rough. The polaron is bound by 160 meV, and its mass is 1.4.", "Each band within 0.12 eV of an edge is calculated out to 0.4 Å⁻¹ from it, and interpolated smoothly between the calculated directions. The conductivity mass is from the carriers' mean squared speed in those bands, by Boltzmann's weights. Their kT is set to two fifths of the phonons' energy, so that a parabolic band's current would be carried at that energy.", "For the coupling and the range of masses, a band is taken as a parabola in each direction, which understates α and the polaron's mass where it flattens further out. Where it doesn't reach the phonons' energy, the parabola is fitted where it comes nearest to that, and is rough. In the coupling, a split-off band counts by its Boltzmann factor at 300 K, or is left out if it's over 0.04 eV away and flat in some direction. A polaron's mass is the conductivity mass times the factor that Feynman's whole solution gives for the ellipsoid that best fits its band."]}, "run_times": {"this_property": ["r²SCAN DFPT Γ-point phonons, permittivity and Born charges with their ground state (12 atoms, 90 k-points, 6×6×6 k-mesh for the field's response in a reduced basis): 70 s on 16 vCPUs (AMD EPYC).", "r²SCAN single point with band energies, 3 runs (12 atoms, 90 k-points): from 5 s (bands at 1 k-point) to 11 s (bands at 99 k-points) on 4 vCPUs (Intel Xeon), summing to 25 s.", "Together these used 20 vCPU-minutes."]}}